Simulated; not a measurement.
{"formula": "Ta2Ru3Zn", "space_group": "P4/mmm", "property": "Bader charges", "method": {"name": "r²SCAN, with Bader's analysis of the density", "program": "our DFT code", "known_error": "In our tests on over 100 crystals, our DFT code's and VASP's mean charges of an element differed by 0.01 e in the median, and by about 0.3 e at most, in perchlorates, where our DFT code's match a calculation with all the electrons."}, "notes": ["Sites are numbered by element in the order of the structure's list, and are given only where an element's atoms differ by 0.05 e or more.", "A Bader charge is not an oxidation state: in a salt it's usually smaller, and in an alloy it also counts how the atoms share the space.", "Our own script averages the atoms' charges, and gives any maximum of the density on a bond between two like atoms of a non-metal or metalloid to those atoms.", "Electrons between the atoms, as in an electride, count as an atom's unless the density has a maximum there.", "The values leave out spin–orbit coupling."], "values": {"mean_charges_e": {"Ta": 1.36, "Ru": -0.99, "Zn": 0.25}, "charges_of_unlike_sites_e": {"Ru1": -1.15, "Ru2": -0.91}, "mean_basin_volumes_Å3": {"Ta": 12.7, "Ru": 17.7, "Zn": 11.7}}, "structure": {"cell": {"a": 3.148, "c": 9.09}, "sites": [["Ta", "2g", 0, 0, 0.1808], ["Ru", "1c", 0.5, 0.5, 0], ["Ru", "2h", 0.5, 0.5, 0.3337], ["Zn", "1b", 0, 0, 0.5]], "relaxed_in": "r²SCAN", "starting_structure": "a calculated one from the Alexandria database"}, "ground_state": {"method": "r²SCAN", "program": "our DFT code", "energy_above_hull_meV_per_atom": 0, "magnetic_order": "none"}, "run_times": {"this_property": ["Our DFT code, r²SCAN single point with Bader charges (6 atoms, 968 k-points): 20 s on 4 vCPUs (AMD EPYC)."]}}